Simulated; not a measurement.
{"formula": "BiFeO4", "space_group": "I4_1/a", "property": "band gap and magnetic moments under pressure", "method": {"name": "r²SCAN+U (U = 2.5 eV on Fe), from cells of slightly less and more volume with the shape and atoms relaxed, at 0 K", "program": "dft", "known_error": "In our tests of r²SCAN on nine mostly stiff crystals without moments, the gap's dE/d ln V was on average 1.0 eV from the measured one and its dE/dP 7 meV per GPa, though a soft crystal's error per GPa can be many times that, and those tests say nothing of a magnet's slopes."}, "notes": ["The slopes leave out spin–orbit coupling, which can change them.", "The remaining notes are on the crystal's structure and ground state.", "In our tests on oxides, the gap in r²SCAN with a U missed measured ones by 0.5 eV on average, and was about as often too wide as too narrow.", "r²SCAN+U can choose the wrong magnetic order, or give one to a crystal that really has none."], "caution": "Some of these results are doubtful; see the notes after them.", "values": {"gap_slope_with_pressure_meV_per_GPa": 10.1, "gap_slope_with_log_volume_eV": -1.43, "least_direct_gap_slope_with_log_volume_eV": -1.09, "log_moment_slope_with_log_volume": 0.14, "hydrostatic_bulk_modulus_GPa": 142}, "structure": {"origin_choice": 2, "cell": {"a": 5.026, "c": 10.91}, "sites": [["Bi", "4a", 0, 0.25, 0.125], ["Fe", "4b", 0, 0.25, 0.625], ["O", "16f", 0.2024, 0.014, 0.2911]], "relaxed_in": "r²SCAN+U (U = 2.5 eV on Fe)", "starting_structure": "a calculated one from the Alexandria database"}, "ground_state": {"method": "r²SCAN+U", "program": "dft", "energy_above_hull_meV_per_atom": 126, "band_gap_eV": 0.24, "band_gap_with_spin_orbit_eV": 0.27, "magnetic_order": "antiferromagnetic"}, "notes_on_the_results": {"notes": ["With 1% less and more volume (steps of 0.01 in ln V), and the shape and atoms relaxed, in the same magnetic order, the pressure changes by +1.47 and −1.38 GPa, which is a bulk modulus of 142 GPa. Each 1% of volume changes a by 0.19% and c by 0.63%.", "The r²SCAN+U gap changes by +15 meV when squeezed and by −13 meV when stretched, so dE/d ln V is −1.43 eV and dE/dP is 10.1 meV per GPa.", "The least direct gap changes by +12 meV when squeezed and by −10 meV when stretched, so its dE/d ln V is −1.09 eV and its dE/dP is 7.6 meV per GPa.", "The integral of the spin density's size, which is 0.77 μB per atom, changes by −0.14% when squeezed and by +0.14% when stretched, so d ln m/d ln V is 0.14.", "A small strain leads to a lower energy, so the structure may be unstable, and these results are for it with its symmetry kept.", "The remaining notes are on the crystal's structure and ground state.", "Another structure of this formula, one built by analogy with a form of FeSbO₄, in space group Cmmm, lies 85 meV per atom below the crystal."]}, "run_times": {"this_property": ["r²SCAN+U relaxation in a fixed cell, 5 runs (12 atoms, 288 k-points, spin-polarised): from 10 s (1 step) to 31 s (4 steps) on 16 vCPUs (AMD EPYC), summing to 95 s.", "r²SCAN+U single point with band energies, 3 runs (12 atoms, 288 k-points, bands at 145 k-points, spin-polarised): 22 to 25 s each on 16 vCPUs (AMD EPYC), summing to 72 s.", "Together these used 45 vCPU-minutes."]}}